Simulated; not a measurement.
{"formula": "SrCaLa2S4", "space_group": "P2/m", "property": "optical response and colour of a metal", "method": {"name": "r²SCAN+rVV10", "program": "dft", "known_error": "In our tests on 21 metals, its reflectance near 633 nm missed the measured one by 4 percentage points in the median, but by 19 to 28 in copper, TiN and AuAl₂, and in an earlier test by 38 in VN."}, "notes": ["The spectrum is that of independent particles, without local fields or spin–orbit coupling. The free electrons' damping isn't calculated, but taken as 0.1 eV. The transitions between bands are smeared by 0.1 eV, and their lifetimes, which would smooth peaks and dips, are left out.", "A reflectance is a flat surface's at normal incidence, and the colour is that of its mirror reflection in daylight. They and ε are means over polarisations. The film is free-standing and has that mean ε, and the sunlight is AM1.5G. The sphere is far smaller than the wavelength, and a value for a range is a mean over photon energy. The dip is the lowest clear local minimum from 390 to 750 nm, and its place is only rough.", "r²SCAN+rVV10 misplaces the f levels of La, so the transitions from or to them are unreliable.", "The lowest plasmon is taken as the first energy at which ε₁ rises through zero with an ε₂ under 2, or under 5 if that zero is sharp. The strongest peak of energy loss can lie far higher."], "structure": {"cell": {"a": 7.134, "b": 4.114, "c": 7.228, "beta": 109.2}, "sites": [["Sr", "1a", 0, 0, 0], ["Ca", "1e", 0.5, 0.5, 0], ["La", "1f", 0, 0.5, 0.5], ["La", "1g", 0.5, 0, 0.5], ["S", "2m", 0.2589, 0, 0.7571], ["S", "2n", 0.2556, 0.5, 0.2479]], "relaxed_in": "r²SCAN+rVV10", "starting_structure": "a calculated one from the Alexandria database"}, "values": {"unscreened_plasma_energy_of_free_electrons_eV": 3.9, "least_unscreened_plasma_energy_over_polarisations_eV": 3.39, "polarisation_of_plasmon_and_onset": "in the direction in which the crystal conducts best", "lowest_plasmon_eV": 1.75, "interband_onset_eV": null, "width_of_clear_window_above_plasmon_eV": 0.0, "reflectance_percent": {"450 nm": 9, "550 nm": 14, "633 nm": 8, "650 nm": 8}, "permittivity_at_633_nm": {"ε1": 1.5, "ε2": 1.6}, "dip_in_reflectance": {"wavelength_nm": 650, "reflectance_percent": 8}, "interband_ε2": {"0.5 eV": 2.7, "0.75 eV": 5.3, "1 eV": 4.9, "1.25 eV": 1.7, "1.5 eV": 1.1, "2 eV": 1.7, "3 eV": 0.94, "5 eV": 3.4}, "colour_CIELAB": {"L*": 41, "a*": -7, "b*": 9, "C*": 12}, "sunlight_absorbed_by_an_opaque_piece_percent": 57, "daylight_through_a_10_nm_film_percent": 81, "width_of_hyperbolic_range_eV": 0.0, "absorption_of_a_small_sphere_in_water_um2_per_um3": {"400 to 700 nm": 12, "700 to 1350 nm": 33}, "mean_interband_ε2_from_800_to_2500_nm": 3.3}, "ground_state": {"method": "r²SCAN+rVV10", "program": "dft", "energy_above_hull_meV_per_atom": 63, "magnetic_order": "none"}, "notes_on_the_results": {"notes": ["The free electrons' plasma energy is 3.90 eV (4.1 along b, 4.1 at 3° from a and 3.4 nearly perpendicular to the ab plane). The plasmon is given for light polarised in the direction in which the crystal conducts best. With the transitions between bands, the lowest plasmon lies at 1.75 eV, where that polarisation's ε₁ rises through zero and ε₂, with the free electrons' part, is 1.4.", "Up to 8 eV, the mean ε₂ of the transitions between bands has local peaks of 7.8 at 0.9 eV, 2.2 at 2.2 eV and 7.7 at 7.3 eV. For light polarised in the direction in which the crystal conducts best, the ε₂ of the transitions between bands is already over 1 at 0.3 eV, the lowest energy that is looked at, so no onset is given. But it falls under 1 higher up. Counting only energies below 5 eV, it stays there longest from 2.76 eV, and that stretch ends at 3.73 eV. It is over 1 at the plasmon, so no clear window, in which it would stay under 1, opens there.", "At 633 nm, depending on the polarisation, the reflectance runs from 4 to 11%, a contrast of 7 points.", "Between 0.5 and 5 eV, a small sphere of it in water absorbs with its most prominent peak at 1.45 eV, where its cross-section for each volume is 110 μm² per μm³ and ε is −3.5 + 1.1i. The sphere's plasmon needs ε₁ near −3.5 and a small ε₂.", "From 7.64 eV to 7.72 eV, ε₁ is negative for one polarisation and positive for another, and that is the widest of several such stretches. But to count as hyperbolic it has to be larger in size than ε₂ in both, and no such range is 0.05 eV wide. Within that stretch it comes nearest at 7.68 eV, where ε is −0.25 + 6.8i along b and 0.28 + 7.6i at 31° from c."]}, "run_times": {"this_property": ["r²SCAN+rVV10 single point with independent-particle optics (8 atoms, 288 k-points, 72-point k-mesh for the optics, 124 bands, k·p interpolation between the k-points): 37 s on 16 vCPUs (AMD EPYC)."]}}